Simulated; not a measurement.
{"formula": "FeNiPd6", "space_group": "P4/mmm", "property": "band gap", "method": {"name": "HSE06, without phonons or spin–orbit coupling", "program": "dft", "known_error": "In our tests HSE06 closed several narrow gaps, of up to 0.3 eV, and an optical one of 0.75 eV. A zero can also be false where the real crystal has a lower symmetry."}, "notes": ["The remaining notes are on the crystal's structure and ground state.", "r²SCAN puts the magnetic metals Cr, Fe and Co too low in energy beside many of their compounds, so one that has been made can seem unstable, most of all where that element is among its competing phases.", "r²SCAN can give a metal moments that are too large, or that the real one lacks, and can choose the wrong order."], "values": {"band_gap_eV": 0.0}, "structure": {"cell": {"a": 3.857, "c": 7.665}, "sites": [["Fe", "1a", 0, 0, 0], ["Ni", "1b", 0, 0, 0.5], ["Pd", "1c", 0.5, 0.5, 0], ["Pd", "1d", 0.5, 0.5, 0.5], ["Pd", "4i", 0, 0.5, 0.2486]], "relaxed_in": "r²SCAN", "starting_structure": "a guess, made by putting other elements into another crystal's structure, and relaxing or resizing it with learned potentials"}, "ground_state": {"method": "r²SCAN", "program": "dft", "energy_above_hull_meV_per_atom": 44, "band_gap_eV": 0.0, "magnetic_order": "ferromagnetic"}, "notes_on_the_results": {"notes": ["Neither spin has a gap at the Fermi level in HSE06."]}, "run_times": {"this_property": ["HSE06 single point with band energies (8 atoms, 128 k-points, bands at 7 k-points, spin-polarised): 62 s on 16 vCPUs (Intel Xeon).", "HSE06 single point (8 atoms, 128 k-points, spin-polarised): 43 s on 16 vCPUs (Intel Xeon).", "Together these used 28 vCPU-minutes."]}}